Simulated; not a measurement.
{"formula": "Cu2V2O7", "space_group": "Fdd2", "property": "refractive index and optical absorption", "method": {"name": "r²SCAN by independent particles, moved to HSE06's gap, without excitons, local fields, phonons or spin–orbit coupling", "program": "dft", "known_error": "We have no test on magnets, and in our tests on 54 other crystals with direct gaps over 1.2 eV, it missed the refractive index measured below the gap by 3% on average."}, "notes": ["The onsets share the error of HSE06's gap. In our tests on nine magnetic oxides of copper, HSE06's gap was always wider than the measured one, by 1.4 eV on average.", "Coordinates of k are in the reciprocal axes of the conventional cell.", "The remaining notes are on the crystal's structure and ground state.", "A real form can lie above another if it is made at high pressure or temperature. DFT can also misrank two forms, as r²SCAN puts rutile above anatase, and hcp Co above bcc.", "r²SCAN can choose the wrong magnetic order, or give one to a crystal that really has none."], "caution": "Some of these results are doubtful; see the notes after them.", "structure": {"cell": {"a": 8.592, "b": 20.521, "c": 6.371}, "sites": [["Cu", "16b", 0.1185, 0.0851, 0], ["V", "16b", 0.0957, 0.3002, 0.7309], ["O", "8a", 0, 0, 0.3986], ["O", "16b", 0.0563, 0.248, 0.2714], ["O", "16b", 0.0586, 0.3563, 0.5279], ["O", "16b", 0.0988, 0.0883, 0.7035]], "relaxed_in": "r²SCAN", "starting_structure": "a measured one from the Crystallography Open Database"}, "values": {"refractive_index_at_long_wavelengths": 2.15, "electronic_permittivity": 4.62, "refractive_index_at_589_nm": 2.24, "refractive_index_at_589_nm_by_polarisation": {"along a": 2.18, "along b": 2.23, "along c": 2.32}, "birefringence_at_long_wavelengths": 0.126, "birefringence_at_589_nm": 0.142, "abbe_number": 15, "onset_of_direct_absorption_at_1_per_μm_eV": 3.5, "onset_above_band_gap_eV": 0.06, "onset_of_direct_absorption_at_10_per_μm_eV": 3.54, "direct_absorption_at_589_nm_per_μm": 0, "efficiency_of_an_ideal_solar_cell_0.5_μm_thick_by_direct_absorption_percent": 1.2}, "measured": ["Measured on Cu2V2O7 (β, C2/c): refractive index 2.055 (at 589 nm)."], "ground_state": {"method": "r²SCAN", "program": "dft", "energy_above_hull_meV_per_atom": 8, "magnetic_order": "antiferromagnetic"}, "notes_on_the_results": {"notes": ["Every transition is moved up by 2.07 eV, which makes the least direct gap 3.50 eV, as in HSE06. The band gap in HSE06 is 3.45 eV, and without phonons nothing is absorbed between the two.", "The transition across r²SCAN's least direct gap, at a point near k = (0, 0.67, 0.36), is weak: its Kane energy 2|p|²/m is 0.04 eV, as a mean over polarisations (0.00 along a, 0.04 along b and 0.09 along c). No transition at that point up to 3.0 eV higher has a mean Kane energy of 1 eV. But absorption is strong just above that gap, so the transition across the least direct gap doesn't describe the edge.", "Up to 11 eV, the mean ε₂, smoothed, has peaks of 2.9 at 3.7 eV, 5.0 at 6.1 eV, 6.3 at 7.5 eV and 4.0 at 10.5 eV.", "The shift exceeds the gap that it corrects, so the strength of the absorption near the edge is uncertain. Where that absorption is strong, the index is uncertain too, even at long wavelengths. In a magnet one shift for all transitions is crude, and those within an ion's own shell, which colour many such crystals, are missing.", "The remaining notes are on the crystal's structure and ground state.", "The crystal lies 8 meV per atom above another structure of this formula, a measured one (COD 9009357) in space group C2/c.", "Without a U, the gap in r²SCAN of a compound with moments on an open d shell can be several times too narrow."]}, "run_times": {"this_property": ["HSE06 single point with band energies (22 atoms, 32 k-points, bands at 4 k-points, spin-polarised): 4.4 min on 16 vCPUs (AMD EPYC).", "r²SCAN single point with independent-particle optics, 2 runs (22 atoms, 147 k-points, spin-polarised): 72 s (1 k-point for the optics, 48 empty bands) and 8.1 min (83 empty bands) on 16 vCPUs (AMD EPYC).", "Together these used 3.6 vCPU-hours."]}}